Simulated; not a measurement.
{"formula": "BaGa2GeO6", "space_group": "C2/c", "property": "band gap under pressure", "method": {"name": "r²SCAN, from cells of slightly less and more volume with the shape and atoms relaxed, at 0 K", "program": "dft", "known_error": "In our tests of r²SCAN on nine mostly stiff crystals without moments, the gap's dE/d ln V was on average 1.0 eV from the measured one and its dE/dP 7 meV per GPa, though a soft crystal's error per GPa can be many times that."}, "notes": ["The remaining notes are on the crystal's structure and ground state.", "The gap in r²SCAN is typically 20 to 30% too narrow, by our tests."], "caution": "Some of these results are doubtful; see the notes after them.", "values": {"gap_slope_with_pressure_meV_per_GPa": 31.8, "gap_slope_with_log_volume_eV": -2.08, "least_direct_gap_slope_with_log_volume_eV": -2.78, "hydrostatic_bulk_modulus_GPa": 65.3}, "structure": {"cell": {"a": 11.437, "b": 9.546, "c": 6.595, "beta": 122.06}, "sites": [["Ba", "4e", 0, 0.1972, 0.25], ["Ga", "8f", 0.2046, 0.4414, 0.1339], ["Ge", "4e", 0, 0.8153, 0.25], ["O", "8f", 0.104, 0.0813, 0.6888], ["O", "8f", 0.1092, 0.2759, 0.0106], ["O", "8f", 0.1722, 0.445, 0.3846]], "relaxed_in": "r²SCAN", "starting_structure": "a calculated one from the Alexandria database"}, "ground_state": {"method": "r²SCAN", "program": "dft", "energy_above_hull_meV_per_atom": 102, "band_gap_eV": 3.15, "magnetic_order": "none"}, "notes_on_the_results": {"notes": ["With 2% less and more volume (steps of 0.02 in ln V), and the shape and atoms relaxed, the pressure changes by +1.41 and −1.20 GPa, which is a bulk modulus of 65.3 GPa. Each 1% of volume changes a by 0.27%, b by 0.47% and c by 0.16%, and the angles too.", "The r²SCAN gap changes by +43 meV when squeezed and by −40 meV when stretched, so dE/d ln V is −2.08 eV and dE/dP is 31.8 meV per GPa.", "The least direct gap changes by +56 meV when squeezed and by −55 meV when stretched, so its dE/d ln V is −2.78 eV and its dE/dP is 42.6 meV per GPa.", "Its elastic constants didn't settle whether the structure is mechanically stable, and these results are for it with its symmetry kept."]}, "run_times": {"this_property": ["r²SCAN relaxation in a fixed cell, 9 runs (20 atoms, 120 k-points): from 12 s (4 steps) to 43 s (6 steps) on 16 vCPUs, summing to 3.4 min.", "r²SCAN single point with band energies, 3 runs (20 atoms, 32 k-points, bands at 60 k-points): 10 s each on 16 vCPUs (AMD EPYC), summing to 30 s.", "Together these used 63 vCPU-minutes."]}}